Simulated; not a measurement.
{"formula": "C32H34Cl4O6W2", "space_group": "P-1", "property": "spin–orbit splittings at the band edges", "method": {"name": "r²SCAN with spin–orbit coupling", "program": "dft", "known_error": "In our tests on 11 semiconductors with no atom heavier than tellurium, r²SCAN's split-off energies were typically 5% under the measured ones (in Carrier and Wei, arXiv:cond-mat/0403409), while its gaps are usually too narrow, and its spin splittings have had only one test against measurement (Sakano et al., arXiv:1205.3005)."}, "notes": ["The bands, and so the gap, were made self-consistent with spin–orbit coupling, with no atom moved.", "The crystal has an inversion, which with time reversal keeps every level twofold, so no band's spins are split.", "Coordinates of k are in the reciprocal axes of the conventional cell.", "The remaining notes are on the crystal's structure and ground state.", "In a crystal of molecules, the gap in r²SCAN+rVV10 was typically 35 to 45% narrower than by G₀W₀ in our tests."], "values": {"r²SCAN_gap_without_the_coupling_eV": 2.34, "r²SCAN_gap_with_the_coupling_eV": 2.34, "valence_top_at": "zone-boundary point k = (0, 0, 0.5)", "conduction_bottom_at": "zone-boundary point k = (0.5, 0.5, 0.5)", "valence_spin_splitting_meV": 0, "valence_spin_splitting_coefficient_α_eV_Å": 0, "conduction_spin_splitting_meV": 0, "conduction_spin_splitting_coefficient_α_eV_Å": 0}, "structure": {"cell": {"a": 6.549, "b": 11.34, "c": 11.475, "alpha": 88.45, "beta": 84.5, "gamma": 85.25}, "sites": [["W", "2i", 0.0946, 0.2522, 0.2229], ["H", "2i", -0.0286, 0.1109, 0.7802], ["H", "2i", 0.1415, 0.7526, 0.1558], ["H", "2i", 0.1851, 0.3658, 0.4993], ["H", "2i", 0.252, 0.4873, 0.4083], ["H", "2i", 0.2031, 0.1603, 0.5108], ["H", "2i", 0.2989, 0.0304, 0.4366], ["H", "2i", 0.3139, 0.5385, 0.2194], ["H", "2i", 0.3327, 0.8055, 0.9898], ["H", "2i", 0.3752, 0.484, 0.077], ["H", "2i", 0.3584, 0.9933, 0.828], ["H", "2i", 0.4333, 0.9592, 0.2658], ["H", "2i", 0.4419, 0.4021, 0.4794], ["H", "2i", 0.4997, 0.3183, 0.9737], ["H", "2i", 0.3998, -0.0016, 0.1179], ["H", "2i", 0.4141, 0.1743, 0.9781], ["H", "2i", 0.4273, 0.5015, 0.8306], ["H", "2i", 0.4684, 0.1175, 0.5], ["C", "2i", 0.0139, 0.0432, 0.0371], ["C", "2i", 0.051, 0.7935, 0.2303], ["C", "2i", 0.0308, 0.6623, 0.9093], ["C", "2i", 0.042, 0.121, 0.1056], ["C", "2i", 0.0909, 0.8538, 0.6862], ["C", "2i", 0.0998, 0.6282, 0.6915], ["C", "2i", 0.3026, 0.3974, 0.435], ["C", "2i", 0.3307, 0.1209, 0.4528], ["C", "2i", 0.3457, 0.3173, 0.3331], ["C", "2i", 0.3616, 0.1908, 0.3417], ["C", "2i", 0.3949, 0.3513, 0.2129], ["C", "2i", 0.4146, 0.4747, 0.167], ["C", "2i", 0.4203, 0.146, 0.2273], ["C", "2i", 0.4379, 0.2451, 0.1469], ["C", "2i", 0.4752, 0.0204, 0.1944], ["C", "2i", 0.5079, 0.233, 0.0198], ["O", "2i", 0.0962, 0.6144, 0.9893], ["O", "2i", 0.1835, 0.9217, 0.6318], ["O", "2i", 0.2157, 0.5604, 0.6422], ["Cl", "2i", 0.1878, 0.7614, 0.3566], ["Cl", "2i", 0.1924, 0.2654, 0.7556]], "relaxed_in": "r²SCAN+rVV10", "starting_structure": "a measured one from the Crystallography Open Database"}, "ground_state": {"method": "r²SCAN+rVV10", "program": "dft", "energy_above_hull_meV_per_atom": 262, "magnetic_order": "none"}, "notes_on_the_results": {"notes": ["Without the coupling, neither edge is a threefold level that lies clear of the other bands, so no split-off energy is given."]}, "run_times": {"this_property": ["r²SCAN single point, 2 runs (78 atoms): 24 s (12 k-points) and 45 s (54 k-points) on 16 vCPUs (Intel Xeon).", "r²SCAN single point with band energies, 2 runs (78 atoms, 12 k-points): 32 s (bands at 83 k-points) and 40 s (bands at 45 k-points) on 16 vCPUs.", "r²SCAN+SOC single point with band energies (78 atoms, 12 k-points, with a search for the band edges over many further k-points): 78 s on 16 vCPUs (AMD EPYC).", "Together these used 58 vCPU-minutes."]}}